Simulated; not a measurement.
{"reaction": "TaCl4Br → TaCl4 + Br", "what": "Loss of Br from bromotetrachlorotantalum as a radical, in the gas", "about": "Each species is calculated as one uncharged molecule in vacuum, in its lowest form found, whatever its form in a real solid, liquid or vapour. Molecules are chosen to fill series, and some have never been made.", "series": ["Loss of X from TaCl4X as a radical, in the gas", "Loss of Br from TaBrZ4 as a radical, in the gas"], "method": {"program": "The DFT code, in Gaussian basis sets, with all electrons and scalar relativity (X2C).", "structures": "Shapes, conformers and spins were searched with the learned potential OrbMol-v2. The lowest few of each spin were then relaxed in PBE0-D3(BJ), which also gave the harmonic vibrations. That used x2c-TZVPPall on C and H, and the energies' basis on other atoms.", "energies": "Single points on those structures, each with a search for lower electronic states, in x2c-TZVPPall (quadruple zeta from K on) with added diffuse functions, and with no counterpoise correction. Open shells are unrestricted, and so is a singlet where that lowers it. Each species has the spin that is lowest in ωB97M-V, which is the main method. ωB97M(2) is a double hybrid. Its second-order term can fail badly for a partly filled d shell, above all in the first row.", "CCSD(T)": "On restricted Hartree–Fock orbitals, in x2c-TZVPPall, plus MP2's change on going to x2c-QZVPPall with added diffuse functions. Hf to Hg instead have cc-pwCVTZ-PP and cc-pwCVQZ-PP, with core potentials. The valence is correlated, with any shells just under it, and the rest is frozen. It isn't extrapolated to a complete basis.", "thermal_terms": "An ideal gas at 1 bar, of rigid rotors with PBE0-D3(BJ)'s unscaled harmonic vibrations. The entropy of modes under about 100 cm⁻¹ is damped by Grimme's formula. Only one conformer counts, so entropies and free energies of floppy molecules are rough. All the methods share these terms, and the spin–orbit shift.", "charges_and_bond_orders": "Intrinsic charges and spin populations come from the DFT code's own form of intrinsic atomic orbitals, and bond orders are Wiberg–Mayer indices in similar orbitals.", "spin_orbit_coupling": "Its shift is that of self-consistent two-component PBE0, in a triple-zeta basis with spin–orbit core potentials on heavy atoms. A light degenerate radical has its first-order lowering instead, and a free F, Cl or Br atom has its hydride's shift plus that lowering (an atom's from the DFT code's built-in PBE atom)."}, "check_against_measurements": "On 30 measured transition metals' bond enthalpies (nearly all to F, Cl or methyl, and none of them to Zr or Hf), ωB97M-V is off by a mean of 18 kJ/mol (4.8%), and passes the marks that were set beforehand. Its changes between like molecules are 23% off, and 47 of the 49 clear ones have the right sign. The other methods' mean errors are PBE0-D3(BJ) 3.7%, r²SCAN-D4 6.2%, ωB97M(2) 5.3%, CCSD(T) 3.8% on 25. CCSD(T)'s leaves out 1 case with a free Cu atom or opposed spins, withheld by a rule made after this check showed that such values can be far off.", "check_of_the_search": "Of 139 random reactions that were searched again, with 2.5 times the effort and other random starts, 0 of 263 species and 2 of 32 saddles came out over 4 kJ/mol lower. The largest fall in a barrier was 41 kJ/mol (13%). The reaction enthalpies moved by a mean of 0.1 kJ/mol (0.04%). That leaves out 1 whose repeat hadn't ended.", "products_less_reactants": {"enthalpy_at_298_K_kJ_per_mol": {"ωB97M-V": 262.2, "PBE0-D3(BJ)": 284.2, "r²SCAN-D4": 295.7, "ωB97M(2)": 286.9, "CCSD(T)": 283.6}, "agreement": "The 5 values agree on its sign. They span 33 kJ/mol, or 13% of ωB97M-V's.", "its_parts_kJ_per_mol": {"ωB97M-V electronic energy": 281.5, "spin–orbit shift": -17.6, "PBE0-D3(BJ) zero-point energy": -3.4, "heating to 298 K": 1.7}, "PBE0-D3(BJ)_entropy_at_298_K_J_per_mol_K": 139, "ωB97M-V_Gibbs_energy_at_1_bar_kJ_per_mol": {"298 K": 221, "500 K": 192, "700 K": 165}, "D3(BJ)_dispersion's_part_of_PBE0's_value_kJ_per_mol": 11.5}, "the_broken_bond_in_PBE0-D3(BJ)": {"ligand": "Br", "distances_Å": {"Ta–Br": 2.416}, "bond_order": 1.11, "relaxed_force_constant_N_per_m": 201, "ligand's_intrinsic_charge_e": -0.19, "ligand's_Bader_charge_e": -0.45, "electronic_energy_to_part_the_unrelaxed_fragments_kJ_per_mol": 391, "their_relaxation_afterwards_kJ_per_mol": {"the rest": -87, "the ligand": 0}}, "ceilings_on_the_rate": {"method": "A rough ceiling, as no path was searched: the equilibrium constant, times the rate at which the two products would rejoin if every collision of hard spheres 5 Å across did so, and at most kT/h. A barrier to rejoining, a change of spin or the need to line up makes the real rate lower, perhaps by powers of ten. It's the forward rate alone, in the high-pressure limit, so a small molecule at a reactor's pressure can be far slower, and a surface far faster. The rates aren't checked against measurements, and an error of 10 kJ/mol changes one 8-fold at 300 °C. The methods share their entropies, whose error can be tenfold too, and isn't in the spread.", "200 °C": {"log10_of_the_rate_per_s": {"ωB97M-V": -12.0, "PBE0-D3(BJ)": -14.4, "r²SCAN-D4": -15.7, "ωB97M(2)": -14.7, "CCSD(T)": -14.3}, "spread_across_methods_in_powers_of_ten": 3.7, "in_ωB97M-V": {"set_by": "the products' parting", "ΔH_kJ_per_mol": 262, "log10_of_the_prefactor_of_exp(−ΔH/RT)_per_s": 16.9}}, "300 °C": {"log10_of_the_rate_per_s": {"ωB97M-V": -7.0, "PBE0-D3(BJ)": -9.0, "r²SCAN-D4": -10.0, "ωB97M(2)": -9.2, "CCSD(T)": -8.9}, "spread_across_methods_in_powers_of_ten": 3.0, "in_ωB97M-V": {"set_by": "the products' parting", "ΔH_kJ_per_mol": 261, "log10_of_the_prefactor_of_exp(−ΔH/RT)_per_s": 16.8}}, "400 °C": {"log10_of_the_rate_per_s": {"ωB97M-V": -3.5, "PBE0-D3(BJ)": -5.2, "r²SCAN-D4": -6.1, "ωB97M(2)": -5.4, "CCSD(T)": -5.1}, "spread_across_methods_in_powers_of_ten": 2.6, "in_ωB97M-V": {"set_by": "the products' parting", "ΔH_kJ_per_mol": 261, "log10_of_the_prefactor_of_exp(−ΔH/RT)_per_s": 16.8}}}, "species": [{"species": "TaCl4Br", "name": "bromotetrachlorotantalum", "formula": "BrCl4Ta", "spin": "singlet", "starts_relaxed": {"by the learned potential": 16, "by DFT, until clearly higher": 4}, "in_PBE0-D3(BJ)": {"bonds_to_the_centre": [{"ligand": "Cl", "count": 2, "distances_Å": {"Ta–Cl": 2.313}, "bond_order": 0.96, "relaxed_force_constant_N_per_m": 226, "ligand's_intrinsic_charge_e": -0.3}, {"ligand": "Cl", "count": 2, "distances_Å": {"Ta–Cl": 2.265}, "bond_order": 1.06, "relaxed_force_constant_N_per_m": 246, "ligand's_intrinsic_charge_e": -0.23}, {"ligand": "Br", "count": 1, "distances_Å": {"Ta–Br": 2.416}, "bond_order": 1.11, "relaxed_force_constant_N_per_m": 201, "ligand's_intrinsic_charge_e": -0.19}], "angles_degrees": {"Br–Ta–Cl": [90, 120], "Cl–Ta–Cl": [90, 121, 180]}, "centre's_charge_e": {"intrinsic": 1.25, "Bader": 2.55}, "dipole_moment_D": 0.24, "highest_filled_level_eV": -8.76, "orbital_gap_eV": 5.08, "zero_point_energy_kJ_per_mol": 16.0, "entropy_at_298_K_J_per_mol_K": 418, "strongest_harmonic_infrared_bands_[cm⁻¹,km/mol]": [[134, 12], [263, 24], [347, 15], [370, 177], [407, 130]], "atoms_Å": "Ta 0.000 0.000 0.000; Cl 1.456 1.794 -0.086; Cl 1.293 -0.971 1.585; Cl -1.445 -1.804 0.080; Cl 0.365 -0.395 -2.199; Br -1.794 1.476 0.663"}}, {"species": "TaCl4", "name": "tantalum tetrachloride", "formula": "Cl4Ta", "spin": "doublet", "⟨S²⟩_in_ωB97M-V": 0.752, "starts_relaxed": {"by the learned potential": 16, "by DFT, until clearly higher": 5}, "in_PBE0-D3(BJ)": {"bonds_to_the_centre": [{"ligand": "Cl", "count": 4, "distances_Å": {"Ta–Cl": 2.266}, "bond_order": 1.06, "relaxed_force_constant_N_per_m": 278, "ligand's_intrinsic_charge_e": -0.29}], "angles_degrees": {"Cl–Ta–Cl": [103, 124]}, "centre's_charge_e": {"intrinsic": 1.15, "Bader": 2.23}, "centre's_intrinsic_spin_population": 0.91, "dipole_moment_D": 0.0, "highest_filled_level_eV": -5.84, "orbital_gap_eV": 2.72, "zero_point_energy_kJ_per_mol": 12.6, "entropy_at_298_K_J_per_mol_K": 382, "strongest_harmonic_infrared_bands_[cm⁻¹,km/mol]": [[107, 7], [392, 58], [406, 204]], "atoms_Å": "Ta 0.000 0.000 0.000; Cl 0.661 -1.938 -0.971; Cl 1.082 1.975 -0.246; Cl 0.254 -0.437 2.209; Cl -1.998 0.399 -0.992"}}, {"species": "Br", "name": "bromine atom", "formula": "Br", "smiles": "[Br]", "spin": "doublet", "⟨S²⟩_in_ωB97M-V": 0.752}], "run_times": ["search over shapes, conformers and spins, with the learned potential OrbMol-v2, 2 runs (5 to 6 atoms): 18 to 55 s each on 4 vCPUs (AMD EPYC).", "PBE0-D3(BJ) relaxations and vibrations, in the DFT code (6 atoms): 729 s on 8 vCPUs (AMD EPYC).", "single points in four functionals, with PBE0's charges and bond orders, in the DFT code (6 atoms): 121 s on 8 vCPUs (AMD EPYC).", "PBE0-D3(BJ) relaxations and vibrations, in the DFT code, 2 runs (1 to 5 atoms): 7 to 1,761 s each on 4 vCPUs (AMD EPYC, Intel Xeon).", "single points in four functionals, with PBE0's charges and bond orders, in the DFT code, 2 runs (1 to 5 atoms): 12 to 140 s each on 4 vCPUs (AMD EPYC, Intel Xeon).", "PBE0 single points without and with spin–orbit coupling, in the DFT code, 3 runs (2 to 6 atoms): 3 to 47 s each on 4 vCPUs (AMD EPYC).", "CCSD(T) in a triple-zeta basis, and MP2 in a quadruple-zeta one, in the DFT code, 2 runs (5 to 6 atoms): 108 to 214 s each on 16 vCPUs (AMD EPYC).", "CCSD(T) in a triple-zeta basis, and MP2 in a quadruple-zeta one, in the DFT code (1 atoms): 4 s on 4 vCPUs (AMD EPYC).", "PBE0-D3(BJ) single points of the two unrelaxed fragments, in the DFT code (5 atoms): 25 s on 4 vCPUs (AMD EPYC)."]}